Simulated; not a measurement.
{"what": "The passage of one Sb atom through monolayer 1H-TaS₂ with O in place of one S of the upper face.", "series": ["Metals through monolayer 1H-TaS₂ with O in place of one S of the upper face (the metal changes)", "Sb through openings in monolayer 1H-TaS₂ (the opening changes)", "Sb through sheets with O in place of one chalcogen of the upper face (the sheet changes)"], "method": "Plane-wave PAW DFT in our DFT code, with a smooth cutoff about 540 eV, Gaussian smearing of 0.1 eV, a dipole correction and a search for lower electronic states at each minimum and top. Structures, and every value that names no other method, are from rev-vdW-DF2 on a shifted 2×2 k-mesh, at its own lattice constant. The values of r²SCAN+rVV10, RPBE are single points at those structures, and not their own minima or saddles. RPBE has no dispersion. In our tests r²SCAN+rVV10 made cells of this sheet magnetic with no guest, which is probably false and makes that method's values noisy. Each value under energies includes the change that rev-vdW-DF2 gave on a shifted 4×4 k-mesh. The periodic cell is neutral, with one guest, and the sheet free-standing, with no substrate, metal film or field. Energies are static, with no zero-point or thermal terms, and with collinear spin and no spin–orbit coupling.", "search": "The learned potential PET-MAD-S 1.6 proposed the structures: it dropped the atom on up to ten spots of each face (or of one, where they're alike) and put it at 16 random places in the sheet, all within 2.5 Å of the defect's middle, and relaxed 14 ways through, of which 3 had their minima relaxed in DFT. The minima and tops given here were then relaxed in rev-vdW-DF2, with every atom free and the cell fixed, the tops by a climbing elastic band. The atom was also dropped into the widest channel in rev-vdW-DF2 itself. The path is the lowest over all those hops, which may be joined through copies by symmetry. Hops that looked far lower than the highest weren't climbed. No path was tried on which the atom stays behind in place of one of the sheet's, so a lower route may exist.", "lab_check": "The barriers are unchecked, as we found no measured one for a metal's passage through a known opening. Against related measurements, mostly on supported sheets or bulk crystals, r²SCAN+rVV10 missed two of our marks. Taking a top under the free atom's energy plus 0.3 eV as passable, it gave 4 of 5 reported outcomes (3 of them inferred with DFT's help), but not the only one that was blocked, Au at bilayer silica. For K on graphene it gave a binding 46% (0.46 eV) stronger, and a height just over 7% lower, than those on graphite, against marks of 25% and 7%. It met our marks on 6 bond lengths in graphene's holes (1.2% off on average; 4 are EXAFS fits of N-doped carbon powders) and on adatoms' sites and magnetism (5 of 6 right, but not Co's site).", "known_errors": "The search can miss a lower path or minimum. A second one, with other random starts and twice the effort, moved 5 of 58 random cases' barriers by over 0.1 eV: one down by 0.4 eV (53%), and four up by 8 to 14%. Another learned potential led DFT to a barrier over 0.1 eV lower in 2 of 27 (by 4 to 5%), and to such a deeper minimum in 1 of 28 (by 7% of its binding). Cells about twice as large moved 10 barriers by 0.05 eV on average (1.5% of their mean, but 45% of the smallest), and their binding energies by up to 7%, though the cases that depend most on the k-mesh weren't among them. In 4 cases VASP, on the same structures, differed by up to 0.02 eV in the barrier (at most 8%) and up to 0.13 eV in the binding energy (29% of that one).", "definitions": "A minimum counts if the guest has pulled none of the sheet's atoms from its place and lies within 3.3 Å of the defect's axis, or else only where no other was found. A landing is the lowest such one that an atom dropped from that side relaxed into, which can lie within the sheet, or at which the proposed paths stopped at over 2.1 Å from the middle on that side, if the way from there has the same top. A barrier is the path's top over that landing, so it leaves out the energy to get away again afterwards. The binding energy is the free atom's and the empty sheet's, less that of the deepest minimum that counts, which needn't lie on the path. A height is over the sheet's middle plane, as that lies about the atom. The solid metal is rhombohedral Sb.", "empty_sheet": {"cell": "Ta16O1S31", "unstrained_lattice_constant_A": 3.325, "faces_are_alike": false, "widest_straight_channel_radius_to_the_nuclei_A": 1.86, "cell_moment_muB": {"rev-vdW-DF2": 0.0, "r²SCAN+rVV10": 0.16, "RPBE": 0.0}, "work_function_of_the_upper_face_eV": 6.12, "about": "This is the lowest form that was found from starts near the plain cut. One whose atoms have hopped to other sites could be lower.", "largest_move_as_the_opening_relaxed_A": 0.2}, "free_atom_moment_muB": {"rev-vdW-DF2": 3.0, "r²SCAN+rVV10": 3.0, "RPBE": 3.0}, "energies": {"barrier_from_above_eV": {"rev-vdW-DF2": 4.37, "r²SCAN+rVV10": 4.53, "RPBE": 4.24}, "barrier_from_below_eV": {"rev-vdW-DF2": 4.49, "r²SCAN+rVV10": 4.63, "RPBE": 4.47}, "binding_energy_eV": {"rev-vdW-DF2": 2.43, "r²SCAN+rVV10": 1.96, "RPBE": 1.6}, "top_over_the_free_atom_eV": {"rev-vdW-DF2": 2.06, "r²SCAN+rVV10": 2.67, "RPBE": 2.87}, "deepest_minimum_over_the_solid_metal_eV": {"rev-vdW-DF2": 0.49}, "top_over_the_solid_metal_eV": {"rev-vdW-DF2": 4.98}, "deepest_minimum_over_an_adatom_on_the_perfect_sheet_eV": {"rev-vdW-DF2": 0.03, "r²SCAN+rVV10": -0.15, "RPBE": -0.03}, "top_over_an_adatom_on_the_perfect_sheet_eV": {"rev-vdW-DF2": 4.52, "r²SCAN+rVV10": 4.48, "RPBE": 4.44}}, "agreement": {"barrier_from_above": "The 3 functionals span 0.29 eV (7% of rev-vdW-DF2's value), and agree on the sign.", "binding_energy": "The 3 functionals span 0.83 eV (34% of rev-vdW-DF2's value), and agree on the sign.", "top_over_the_free_atom": "The 3 functionals span 0.81 eV (39% of rev-vdW-DF2's value), and agree on the sign."}, "rates": {"about": "log₁₀ of the passages a second of an atom at the upper landing, by Arrhenius's law with an assumed, and not calculated, attempt frequency of 10¹³ per second. It leaves out getting away on the far side, and the atom's leaving by easier ways.", "at_100_C": {"rev-vdW-DF2": -46.0, "r²SCAN+rVV10": -48.2, "RPBE": -44.3, "spread_in_decades": 3.9}, "at_400_C": {"rev-vdW-DF2": -19.7, "r²SCAN+rVV10": -20.9, "RPBE": -18.7, "spread_in_decades": 2.2}}, "landing_from_above": {"height_A": 2.78, "nearest_neighbours_A": {"O": [2.12], "S": [2.58, 2.61], "Ta": [2.91]}, "guest_hirshfeld_moment_muB": 0.0, "guest_bader_charge_e": 1.15, "largest_move_of_a_sheet_atom_A": 0.11, "cell_moment_muB": {"rev-vdW-DF2": 0.0, "r²SCAN+rVV10": 0.99, "RPBE": 0.0}, "work_function_of_the_upper_face_eV": 5.38}, "landing_from_below": {"height_A": -3.04, "nearest_neighbours_A": {"S": [2.52, 2.53, 2.55], "Ta": [3.02]}, "guest_hirshfeld_moment_muB": 0.0, "guest_bader_charge_e": 0.96, "largest_move_of_a_sheet_atom_A": 0.21, "cell_moment_muB": {"rev-vdW-DF2": 0.0, "r²SCAN+rVV10": 0.11, "RPBE": 0.0}, "work_function_of_the_upper_face_eV": 6.07}, "top_of_the_path": {"height_A": -0.99, "nearest_neighbours_A": {"O": [2.36], "S": [2.39], "Ta": [2.67, 2.79, 3.19]}, "guest_hirshfeld_moment_muB": 0.0, "guest_bader_charge_e": 0.58, "sheet_bonds_opened": ["O–Ta from 2.06 to 4.11 Å", "S–Ta from 2.51 to 4.38 Å", "S–Ta from 2.51 to 3.74 Å", "S–Ta from 2.50 to 3.07 Å", "S–Ta from 2.48 to 4.28 Å"], "sheet_bonds_made": ["S–Ta from 4.20 to 2.42 Å"], "largest_move_of_a_sheet_atom_A": 1.85, "cell_moment_muB": {"rev-vdW-DF2": 0.0, "r²SCAN+rVV10": 0.67, "RPBE": 0.0}, "work_function_of_the_upper_face_eV": 5.77, "energy_of_bending_the_sheet_alone_eV": 5.8}, "lower_minimum_away_from_the_opening": {"under_the_deepest_that_counts_eV": 0.07, "height_A": 3.03, "from_the_axis_A": 3.85, "nearest_neighbours_A": {"S": [2.53, 2.53, 2.54], "Ta": [3.02]}}, "path": {"about": "From above to below, in rev-vdW-DF2, without the finer mesh. Energies count from the landing from above, and the images' include the smearing's entropy.", "steps": [{"minimum_eV": 0.0, "height_A": 2.78, "nearest_neighbours_A": {"O": [2.12], "S": [2.58, 2.61], "Ta": [2.91]}}, {"hop": "climbed", "top_eV": 3.87, "images_height_A": [2.78, 2.75, 2.74, 2.78, 2.56, 2.15, 1.8, 0.78, 0.0], "images_eV": [0.0, 1.02, 1.02, 0.01, 0.83, 2.06, 3.22, 3.87, 3.7], "images_cell_moment_muB": [0, 0, 0, 0, 0, 0, 0, 0, 0], "its_dips_relaxed": [{"minimum_eV": 0.0, "height_A": 2.78, "nearest_neighbours_A": {"O": [2.12], "S": [2.58, 2.6], "Ta": [2.91]}}]}, {"minimum_eV": 3.71, "height_A": 0.0, "nearest_neighbours_A": {"O": [2.15], "S": [2.5, 2.63], "Ta": [2.66, 2.75, 2.84, 3.23]}}, {"hop": "climbed", "top_eV": 4.4, "images_height_A": [0.0, -0.51, -0.99, -1.73, -2.55, -2.87, -2.89, -2.92, -3.04], "images_eV": [3.7, 3.96, 4.4, 4.13, 3.45, 3.14, 1.69, 0.62, -0.11], "images_cell_moment_muB": [0, 0, 0, 0, 0, 0, 0, 0, 0]}, {"minimum_eV": -0.1, "height_A": -3.04, "nearest_neighbours_A": {"S": [2.52, 2.53, 2.55], "Ta": [3.02]}}], "crosses_this_far_from_the_axis_A": 1.4, "higher_paths_tops_eV": [4.7, 4.9]}, "structures": {"about": "Cartesian positions in Å, from rev-vdW-DF2, of the guest and of 24 of the sheet's atoms about its way.", "cell": [[13.302, 0.0, 0.0], [-6.651, 11.52, 0.0], [0.0, 0.0, 17.0]], "empty": ["Ta -1.56 0.92 -0.04", "O 0.02 -0.03 0.97", "S 0.00 0.00 -1.77", "S -1.64 2.83 1.54", "S -1.69 2.88 -1.56", "Ta 1.69 -4.79 0.03", "Ta -0.03 -1.82 -0.04", "S 1.62 -2.82 1.55", "S 1.64 -2.88 -1.55", "Ta 1.55 0.95 -0.03", "S 3.25 0.01 1.54", "S 3.32 0.02 -1.54", "Ta 0.03 3.80 -0.02", "S 1.65 2.83 1.56", "S 1.69 2.87 -1.58", "Ta 3.33 -1.94 -0.01", "Ta 5.00 0.95 0.03", "Ta 3.31 3.86 0.02", "S -3.26 0.00 1.53", "S -3.33 0.02 -1.54", "Ta -1.70 -4.79 0.02", "Ta -3.29 -1.94 -0.02", "S -1.62 -2.84 1.56", "S -1.64 -2.90 -1.58"], "landing_from_above": ["Sb -0.03 -1.29 2.72", "Ta -1.63 0.94 -0.08", "O -0.01 0.01 1.05", "S -0.01 0.00 -1.71", "S -1.63 2.81 1.56", "S -1.67 2.88 -1.59", "Ta 1.63 -4.81 0.02", "Ta 0.01 -1.88 -0.12", "S 1.72 -2.85 1.58", "S 1.67 -2.91 -1.58", "Ta 1.63 0.92 -0.07", "S 3.26 0.01 1.57", "S 3.33 0.02 -1.59", "Ta -0.02 3.83 -0.02", "S 1.64 2.82 1.53", "S 1.68 2.89 -1.56", "Ta 3.31 -1.88 -0.02", "Ta 4.97 0.97 0.03", "Ta 3.35 3.84 0.02", "S -3.25 0.01 1.57", "S -3.33 0.03 -1.59", "Ta -1.63 -4.84 0.01", "Ta -3.36 -1.87 -0.02", "S -1.71 -2.84 1.56", "S -1.67 -2.90 -1.55"], "landing_from_below": ["Sb 0.00 -2.03 -3.15", "Ta -1.60 0.88 -0.04", "O 0.00 -0.02 0.89", "S 0.00 0.18 -1.87", "S -1.64 2.81 1.56", "S -1.70 2.88 -1.54", "Ta 1.66 -4.84 0.03", "Ta 0.00 -1.82 -0.14", "S 1.59 -2.80 1.48", "S 1.77 -2.96 -1.61", "Ta 1.62 0.88 -0.05", "S 3.26 0.01 1.56", "S 3.36 0.04 -1.57", "Ta 0.01 3.80 0.00", "S 1.64 2.81 1.55", "S 1.70 2.88 -1.54", "Ta 3.33 -1.88 -0.01", "Ta 5.02 0.96 0.04", "Ta 3.35 3.85 0.05", "S -3.27 0.02 1.56", "S -3.36 0.04 -1.56", "Ta -1.65 -4.85 0.03", "Ta -3.34 -1.88 -0.01", "S -1.60 -2.81 1.47", "S -1.77 -2.96 -1.60"], "top_of_the_path": ["Sb 0.55 -0.90 -1.40", "Ta -1.71 1.12 -0.41", "O -0.03 0.52 0.40", "S -0.60 0.77 -2.66", "S -1.62 2.77 1.50", "S -1.65 3.20 -1.59", "Ta 1.87 -4.84 0.16", "Ta -0.57 -3.30 -1.02", "S 1.42 -2.73 1.24", "S 1.87 -3.22 -1.89", "Ta 1.88 1.01 0.14", "S 3.38 -0.06 1.66", "S 3.53 0.10 -1.48", "Ta 0.03 3.91 0.13", "S 1.62 2.83 1.75", "S 1.75 2.93 -1.36", "Ta 3.36 -1.96 -0.05", "Ta 5.12 0.97 0.16", "Ta 3.42 3.79 0.31", "S -3.10 -0.05 1.29", "S -3.51 0.09 -1.79", "Ta -1.65 -5.27 0.89", "Ta -3.41 -1.87 -0.36", "S -1.69 -2.90 1.04", "S -2.14 -2.72 -2.51"]}, "run_times": ["relaxation with rev-vdW-DF2 in our DFT code (3 atoms): 9 s on 8 vCPUs (AMD EPYC).", "starting structures, relaxed by the learned potential PET-MAD-S 1.6 (48 atoms): 43 s on 4 vCPUs (AMD EPYC).", "rev-vdW-DF2 relaxations in our DFT code, with searches for lower electronic states, 16 runs (48 to 49 atoms): 152 to 818 s each on 16 vCPUs (AMD EPYC, Intel Xeon).", "a search for resting places and paths, by the learned potential PET-MAD-S 1.6 (49 atoms): 849 s on 8 vCPUs (AMD EPYC).", "rev-vdW-DF2 climbing elastic band in our DFT code, with a search for lower electronic states at its top, 6 runs (49 atoms): 727 to 1,973 s each on 16 vCPUs (AMD EPYC, Intel Xeon).", "single points in our DFT code, with searches for lower electronic states, by rev-vdW-DF2, r²SCAN+rVV10, RPBE, 5 runs (1 to 49 atoms): 48 to 3,482 s each on 16 vCPUs (AMD EPYC, Intel Xeon).", "single points in our DFT code, with searches for lower electronic states, by rev-vdW-DF2 (48 atoms): 210 s on 16 vCPUs (AMD EPYC).", "rev-vdW-DF2 relaxation of the solid metal in our DFT code (2 atoms): 38 s on 8 vCPUs (Intel Xeon)."]}